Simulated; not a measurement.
{"formula": "La2PdN2", "space_group": "I4/mmm", "property": "relaxed structure and formation energy", "method": {"name": "r²SCAN", "program": "dft", "known_error": "On compounds other than oxides and halides in our tests, it missed measured formation enthalpies by 0.06 eV per atom and volumes by 1.6% on average. Its competing phases and elements may have used any of our builds. Put on one zero, their energies agreed within 0.13 meV per atom in nine of ten, but about one magnetic run in fifty ended in another state."}, "notes": ["A learned potential took the relaxation's first steps, and DFT finished it. No distortion of lower symmetry was looked for, except any that an order of spins or orbitals brings, so the crystal may be unstable against one.", "The hull is built from a list of measured and predicted phases of these elements, in the same method. Most of those were relaxed by a learned potential and then loosely by DFT, which in a few left the potential's cell as it was.", "In our tests the cohesive energies of 22 transition metals missed by 0.4 eV per atom on average, and a compound carries its elements' errors in proportion.", "The formation energy is relative to double hcp La, fcc Pd (ferromagnetic in r²SCAN, unlike the real metal; the moments lower that metal by about 10 meV per Pd atom) and N₂ molecules.", "Our list of phases has no other structure of this formula, so none was compared."], "caution": "Some of these results are doubtful; see the notes after them.", "structure": {"cell": {"a": 3.729, "c": 12.872}, "sites": [["La", "4e", 0, 0, 0.3495], ["Pd", "2a", 0, 0, 0], ["N", "4e", 0, 0, 0.1652]], "relaxed_in": "r²SCAN", "before_relaxation": {"source": "a calculated one from the Alexandria database", "space_group": "I4/mmm", "cell": {"a": 3.738, "c": 12.922}, "sites": [["La", "4e", 0, 0, 0.3491], ["Pd", "2a", 0, 0, 0], ["N", "4e", 0, 0, 0.1655]]}}, "values": {"formation_energy_eV_per_atom": -1.354, "energy_above_hull_meV_per_atom": 0, "cohesive_energy_eV_per_atom": 5.66, "band_gap_eV": 0.36, "gap_is_direct": true, "least_direct_gap_eV": 0.36, "density_g_per_cm3": 7.65, "volume_Å3_per_atom": 17.9, "magnetic_order": "none", "dimensions_of_bonding": 3, "is_polar": false, "nearest_neighbours_Å": {"Pd–N": 2.13, "La–N": 2.37}, "neighbours": {"La": "5 N (1 at 2.37 and 4 at 2.64 Å), 4 Pd at 3.27 Å and 9 La (4 at 3.68, 4 at 3.73 and 1 at 3.87 Å)", "Pd": "2 N at 2.13 Å (180° apart) and 8 La at 3.27 Å", "N": "1 Pd at 2.13 Å and 5 La (1 at 2.37 and 4 at 2.64 Å)"}, "shortest_distances_of_other_pairs_Å": {"Pd–Pd": 3.73}, "lowest_mixture_of_other_formulas": [{"formula": "LaN", "space_group": "I4mm", "share_of_atoms": 0.64, "formation_energy_eV_per_atom": -1.531, "structure_is_from": "our own calculations"}, {"formula": "LaPd5", "space_group": "P6/mmm", "share_of_atoms": 0.24, "formation_energy_eV_per_atom": -0.594, "structure_is_from": "the Materials Project"}, {"formula": "LaN2", "space_group": "C2/c", "share_of_atoms": 0.12, "formation_energy_eV_per_atom": -1.047, "structure_is_from": "OQMD"}], "energy_above_that_mixture_meV_per_atom": -106}, "notes_on_the_results": {"notes": ["With a gap as narrow as this crystal's, r²SCAN can put the wrong valley lowest, as it does in Ge.", "Through its 5 N, La shares edges with 8 La, and corners with 4 La (La–N–La 172°). That count leaves out Pd.", "The LaN in the mixture lies 12 meV per atom below a measured form, which is in space group Fm-3m (COD 1537959).", "The relaxed crystal is itself among the listed phases, one from Alexandria.", "No moments survive from a start with parallel spins.", "The band gap is direct, at the zone-boundary point k = (0.5, 0.5, 0). Here k is in the reciprocal axes of the conventional cell.", "In r²SCAN, a gap as narrow as this crystal's is often half the real one, or less."]}, "run_times": {"relaxation_and_ground_state": ["The learned potential PET-MAD, first guess at the structure, which DFT may not use (5 atoms): 9 s on 4 vCPUs (Intel Xeon).", "r²SCAN single point, 3 runs (5 atoms): from 8 s (100 k-points, spin-polarised) to 9 s (512 k-points) on 4 vCPUs (AMD EPYC), summing to 25 s.", "r²SCAN relaxation (5 atoms, 243 k-points, 5 steps): 11 s on 4 vCPUs (AMD EPYC).", "r²SCAN single point with band energies, 2 runs (5 atoms, 243 k-points): 8 s (bands at 25 k-points) and 14 s (bands at 128 k-points) on 4 vCPUs (AMD EPYC).", "Together these used 4.5 vCPU-minutes."]}}